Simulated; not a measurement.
{"material": "amorphous SiO₂/largely crystalline HfO₂ with an oxide layer of 50% Be and 50% V, at 10.9×10¹⁴ cations/cm²", "family": "thinner and thicker dipole layers between amorphous silica and largely crystalline hafnia", "design": {"dopant": "V", "codopant": "Be", "share": 50, "cations": 12}, "added_cations_1e14_per_cm2": {"Be": 5.44, "V": 5.44}, "method": "Learned potentials made this structure. NEP89 quenched the two films, and PET-MAD relaxed them, and then, with every mass set to 25 u, melted the middle of the stack at 5000 K, held it at 3200 K for 4.5 ps, cooled it to 1400 K in 9 ps and then to 100 K, and relaxed it. r²SCAN at 500 eV (PAW, Γ point, dipole correction) then relaxed it for up to 12 steps, towards 0.12 eV/Å. Atoms tagged 0 stayed where the potentials put them, and those tagged 2 moved as one body. The undoped stacks' and crystalline oxides' values were calculated beforehand in the DFT code, with the same PAW files. A threshold shift is the vacuum step of a blank, which is the same stack with a layer of HfO₂, less this stack's. The blank's layer has as many cations as this one. What HSE06 adds to the blank is taken from a blank with eight. No cell was tested for whether bonds still join the silica to the hafnia.", "check_against_measurements": "At this dose the method failed its check. With La, Al and Y, mean shifts from the blank were 0.37 V off, where predicting no shift gives 0.29, though the three came out in the measured order. From the stack with no layer, which wasn't the check's zero, they were 0.20 V off. The measured values were interpolated or scaled from other doses, and the other elements and quantities are unchecked at this one. No measured shift was compared for Be. No measured shift was compared for V.", "limits": "There is no silicon channel, gate metal or fixed charge, and the layer was put at the interface by hand. The potentials have no explicit long-range electrostatics. PET-MAD's energies favour large dipoles more than r²SCAN's do, so it probably exaggerates differences between layers. The slab's free faces can set its gap. The melt's height is fixed by an assumed volume for each oxide, which the added thickness mostly repeats.", "note": "This is one small glass. Its step scatters from glass to glass by 0.6 to 1.2 V, depending on the layer, so only the mean of many is a prediction. A state's shares are as the DFT code divides it among the atoms, and another division would give other shares.", "zero_of_the_shifts": "The blank only adds HfO₂ to HfO₂, which should shift nothing, yet its vacuum step lies 0.41 ± 0.05 V from that of the stack with no layer, for an unknown cause. So the zero of these shifts is unsure by about that much, and those from the blank were mostly more negative than the measured ones. This layer's mean shift is negative from the blank and positive from the stack with no layer, so the calculation doesn't show which way it moves a threshold.", "threshold_shift_of_all_cells_V": {"mean": -0.042, "standard_error": 0.078, "cells": 124, "mean_from_the_stack_with_no_layer": 0.357}, "r2SCAN": {"vacuum_step_hafnia_less_silica_eV": -0.733, "slab_gap_eV": 2.151, "highest_filled_state_shares": {"O": 0.95, "Si": 0.0, "Hf": 0.05, "Be": 0.0, "V": 0.0}, "lowest_empty_state_shares": {"O": 0.25, "Si": 0.01, "Hf": 0.01, "Be": 0.01, "V": 0.72}, "threshold_shift_V": -1.312, "largest_force_left_eV_per_angstrom": 2.577, "dopants": {"Be": {"effective_coordination_number": 2.95, "oxygen_bond_angstrom": 1.557, "share_of_its_oxygens_on_Si": 0.25, "share_of_its_oxygens_on_Hf": 0.56}, "V": {"effective_coordination_number": 4.01, "oxygen_bond_angstrom": 1.718, "share_of_its_oxygens_on_Si": 0.17, "share_of_its_oxygens_on_Hf": 0.61}}, "Si_O_Si_bridges": 44, "oxygens_on_one_Si": 8, "O_O_bonds": 0}, "structure_from_the_learned_potentials": {"cell_angstrom": [10.5, 10.5, 30.0], "elements": "O O O O Si O O Si O O O Si O O Si O O Si O O O O O O O O O O Si O Si O Si O O Si O Si O O O O Si O Si O O Si O O Si Si Si O O Si O O O O O Si Si O Si Si O Si Si Si O O O O O O O O O O Hf Hf Hf Hf Hf O Hf O O Hf Hf O O O O O O O O Hf O O O Hf Hf O Hf O O Hf Hf O Hf O O Hf O O O O O O Hf O O Hf Hf Hf O O Hf Hf Hf O Hf O O O O O O O O O Be V O O O V O O O V O Be O Be V O O Be O O O O Be O O O O O O Be O V V", "tags": "010000101011000010001100101101100111011101101010101010001111111000110110212121212221211122121222221122121221111222212111122112112111222211111221111111111111111111111111111111111", "positions_angstrom": [[1.927, 1.31, 7.69], [7.998, 8.36, 12.258], [3.949, 4.829, 5.919], [0.362, 1.265, 5.57], [1.901, 1.433, 6.058], [4.692, 8.739, 5.435], [6.627, 6.18, 12.361], [2.369, 4.428, 6.049], [4.935, 0.503, 14.294], [0.579, 6.617, 7.493], [10.185, 1.317, 18.556], [5.447, 5.374, 11.597], [9.398, 4.539, 7.27], [5.057, 4.369, 8.12], [8.849, 8.543, 6.115], [2.846, 0.21, 5.543], [0.985, 9.499, 12.058], [0.757, 1.27, 8.807], [10.086, 7.746, 5.394], [2.122, 8.178, 5.914], [8.954, 0.276, 12.27], [9.228, 5.968, 12.043], [7.41, 8.107, 5.482], [7.438, 3.297, 8.496], [5.267, 2.615, 9.961], [5.612, 6.641, 6.729], [4.852, 7.895, 9.532], [2.315, 8.021, 10.285], [5.364, 5.053, 6.689], [0.744, 4.172, 11.972], [4.166, 2.859, 11.133], [6.166, 9.104, 7.553], [8.04, 3.655, 7.018], [2.796, 3.516, 10.541], [0.446, 4.974, 9.605], [8.788, 8.285, 9.31], [9.86, 1.13, 8.002], [3.762, 10.254, 15.252], [4.025, 1.345, 11.725], [0.566, 2.433, 9.888], [2.357, 2.89, 5.496], [8.102, 9.639, 9.954], [7.942, 6.85, 11.654], [6.804, 4.389, 6.208], [1.192, 3.8, 10.48], [1.598, 4.3, 7.505], [4.106, 9.137, 11.75], [5.981, 8.136, 6.246], [6.389, 10.477, 11.836], [1.528, 5.65, 5.294], [4.875, 0.017, 11.281], [9.491, 1.085, 6.415], [6.07, 3.779, 9.206], [8.904, 10.156, 5.963], [3.611, 9.394, 7.741], [0.962, 7.053, 5.976], [4.815, 3.971, 12.152], [10.278, 8.22, 9.949], [7.987, 7.044, 10.017], [1.112, 10.429, 9.664], [6.281, 4.971, 10.261], [7.833, 9.825, 11.569], [3.838, 7.813, 10.8], [8.875, 8.168, 7.689], [4.966, 9.235, 8.632], [0.256, 5.11, 8.008], [4.175, 6.372, 11.431], [10.054, 4.843, 12.827], [3.306, 9.262, 6.142], [1.064, 9.027, 10.458], [5.007, 10.471, 9.656], [8.444, 2.309, 6.195], [2.553, 6.583, 24.644], [2.801, 2.598, 20.342], [2.549, 1.334, 24.646], [0.898, 8.572, 19.146], [6.051, 9.023, 24.702], [6.019, 4.195, 17.499], [4.298, 1.373, 22.692], [2.757, 7.917, 20.464], [9.552, 5.212, 23.172], [4.301, 2.627, 24.276], [0.802, 7.875, 24.274], [9.499, 4.426, 19.28], [7.8, 7.876, 24.274], [2.642, 9.692, 14.283], [0.713, 7.131, 20.696], [9.58, 0.567, 21.01], [7.8, 1.376, 22.691], [0.802, 2.625, 24.275], [0.9, 1.359, 20.271], [2.552, 9.024, 24.706], [5.052, 7.319, 18.454], [0.803, 4.097, 22.886], [0.797, 1.375, 22.69], [2.552, 3.775, 24.704], [9.55, 6.58, 24.644], [7.798, 6.626, 22.689], [8.727, 3.668, 17.443], [1.31, 7.215, 17.57], [6.05, 6.582, 24.644], [9.552, 3.771, 24.697], [3.288, 0.86, 16.264], [2.554, 10.462, 23.177], [7.851, 7.028, 20.584], [6.051, 1.334, 24.646], [6.051, 5.212, 23.173], [9.052, 3.637, 13.256], [7.218, 1.887, 13.694], [6.169, 4.098, 19.613], [4.227, 1.225, 20.439], [7.801, 9.349, 22.886], [6.051, 10.462, 23.176], [9.552, 9.02, 24.697], [6.052, 3.774, 24.701], [8.817, 1.495, 17.271], [4.299, 6.624, 22.687], [7.74, 5.578, 18.863], [6.156, 0.055, 21.035], [0.564, 3.342, 19.836], [4.323, 4.873, 19.458], [4.301, 4.097, 22.887], [4.301, 7.874, 24.274], [4.699, 1.56, 18.437], [6.193, 5.473, 21.059], [7.802, 2.627, 24.275], [7.762, 1.339, 20.596], [4.068, 4.473, 16.49], [4.301, 9.347, 22.887], [2.458, 5.504, 21.017], [2.34, 4.309, 19.27], [4.336, 6.644, 20.525], [9.553, 10.462, 23.174], [0.805, 9.348, 22.888], [2.552, 5.212, 23.174], [7.801, 4.098, 22.885], [2.43, 0.113, 21.08], [2.182, 7.317, 13.078], [2.931, 3.177, 17.568], [9.497, 8.037, 20.978], [4.352, 9.72, 19.573], [9.552, 1.33, 24.647], [0.8, 6.623, 22.69], [9.477, 5.529, 21.006], [5.615, 9.29, 20.348], [1.783, 6.274, 14.357], [7.871, 8.49, 18.995], [4.89, 6.32, 15.98], [8.771, 9.962, 16.804], [8.431, 8.425, 17.414], [5.816, 2.511, 20.705], [4.712, 9.094, 15.99], [9.366, 1.763, 15.267], [5.915, 1.826, 14.801], [2.214, 0.552, 18.703], [3.29, 1.58, 17.601], [8.149, 3.244, 20.147], [6.024, 1.304, 17.792], [2.619, 9.386, 19.141], [0.219, 1.535, 13.108], [6.617, 1.431, 16.328], [0.019, 0.19, 12.398], [1.453, 7.358, 15.583], [2.65, 5.682, 17.587], [5.981, 7.919, 20.828], [9.756, 7.377, 17.22], [2.081, 8.899, 13.173], [2.901, 5.095, 14.83], [2.848, 8.589, 17.674], [7.066, 7.709, 16.545], [0.212, 5.479, 14.141], [5.002, 3.23, 15.072], [0.62, 5.844, 19.031], [7.501, 4.635, 17.489], [7.319, 1.101, 18.617], [9.142, 1.935, 13.639], [5.32, 7.676, 16.836]]}, "structure_after_r2SCAN": {"cell_angstrom": [10.5, 10.5, 30.0], "elements": "O O O O Si O O Si O O O Si O O Si O O Si O O O O O O O O O O Si O Si O Si O O Si O Si O O O O Si O Si O O Si O O Si Si Si O O Si O O O O O Si Si O Si Si O Si Si Si O O O O O O O O O O Hf Hf Hf Hf Hf O Hf O O Hf Hf O O O O O O O O Hf O O O Hf Hf O Hf O O Hf Hf O Hf O O Hf O O O O O O Hf O O Hf Hf Hf O O Hf Hf Hf O Hf O O O O O O O O O Be V O O O V O O O V O Be O Be V O O Be O O O O Be O O O O O O Be O V V", "tags": "010000101011000010001100101101100111011101101010101010001111111000110110212121212221211122121222221122121221111222212111122112112111222211111221111111111111111111111111111111111", "positions_angstrom": [[1.927, 1.31, 7.69], [7.946, 8.458, 12.161], [3.949, 4.829, 5.919], [0.362, 1.265, 5.57], [1.901, 1.433, 6.058], [4.692, 8.739, 5.435], [6.701, 6.186, 12.356], [2.369, 4.428, 6.049], [4.758, 0.976, 14.805], [0.579, 6.617, 7.493], [10.063, 1.945, 19.184], [5.461, 5.453, 11.615], [9.398, 4.539, 7.27], [5.057, 4.369, 8.12], [8.849, 8.543, 6.115], [2.846, 0.21, 5.543], [0.961, 9.692, 12.264], [0.757, 1.27, 8.807], [10.086, 7.746, 5.394], [2.122, 8.178, 5.914], [9.094, 0.296, 11.662], [9.319, 6.133, 12.227], [7.41, 8.107, 5.482], [7.438, 3.297, 8.496], [5.273, 2.668, 10.0], [5.612, 6.641, 6.729], [4.768, 7.932, 9.574], [2.256, 8.134, 10.547], [5.364, 5.053, 6.689], [0.651, 4.141, 11.98], [4.178, 2.926, 11.176], [6.166, 9.104, 7.553], [8.04, 3.655, 7.018], [2.788, 3.578, 10.616], [0.474, 5.027, 9.609], [8.778, 8.273, 9.304], [9.86, 1.13, 8.002], [3.53, 10.646, 15.667], [4.062, 1.408, 11.76], [0.585, 2.499, 9.818], [2.357, 2.89, 5.496], [7.808, 9.513, 9.75], [8.008, 6.909, 11.677], [6.804, 4.389, 6.208], [1.175, 3.831, 10.494], [1.598, 4.3, 7.505], [4.201, 9.242, 11.807], [5.981, 8.136, 6.246], [6.451, 10.639, 11.795], [1.528, 5.65, 5.294], [4.934, 0.108, 11.26], [9.491, 1.085, 6.415], [6.077, 3.81, 9.216], [8.904, 10.156, 5.963], [3.611, 9.394, 7.741], [0.962, 7.053, 5.976], [4.84, 4.043, 12.19], [10.224, 8.439, 10.056], [8.14, 6.939, 10.03], [1.192, 10.513, 9.744], [6.226, 5.04, 10.24], [7.84, 9.898, 11.358], [3.826, 7.919, 10.908], [8.875, 8.168, 7.689], [4.966, 9.235, 8.632], [0.256, 5.11, 8.008], [4.196, 6.483, 11.553], [10.154, 4.974, 12.948], [3.306, 9.262, 6.142], [1.019, 9.192, 10.657], [5.001, 10.5, 9.634], [8.444, 2.309, 6.195], [2.388, 7.088, 25.212], [2.691, 3.047, 20.833], [2.384, 1.839, 25.215], [0.731, 8.954, 19.642], [5.886, 9.528, 25.271], [5.906, 4.595, 18.091], [4.133, 1.878, 23.261], [2.579, 8.367, 21.0], [9.387, 5.717, 23.741], [4.136, 3.131, 24.845], [0.637, 8.38, 24.843], [9.378, 4.832, 19.883], [7.635, 8.381, 24.843], [2.522, 10.122, 14.555], [0.555, 7.551, 21.221], [9.423, 1.039, 21.584], [7.635, 1.881, 23.26], [0.636, 3.13, 24.844], [0.762, 1.858, 20.911], [2.387, 9.528, 25.275], [4.942, 7.875, 18.862], [0.638, 4.602, 23.455], [0.632, 1.879, 23.259], [2.387, 4.28, 25.273], [9.385, 7.085, 25.213], [7.633, 7.13, 23.258], [8.575, 4.152, 18.068], [1.18, 7.594, 18.018], [5.884, 7.087, 25.213], [9.386, 4.276, 25.266], [3.039, 1.199, 16.738], [2.389, 10.967, 23.746], [7.717, 7.499, 21.134], [5.886, 1.838, 25.215], [5.886, 5.717, 23.742], [9.125, 3.888, 13.608], [7.342, 1.965, 14.29], [6.022, 4.569, 20.207], [4.061, 1.628, 20.966], [7.636, 9.854, 23.455], [5.886, 10.967, 23.745], [9.387, 9.525, 25.266], [5.887, 4.279, 25.27], [8.744, 1.998, 17.868], [4.134, 7.128, 23.256], [7.593, 6.043, 19.45], [5.986, 0.507, 21.577], [0.46, 3.86, 20.563], [4.187, 5.397, 20.001], [4.136, 4.601, 23.456], [4.136, 8.379, 24.843], [4.537, 1.887, 18.933], [6.026, 5.949, 21.639], [7.637, 3.131, 24.844], [7.596, 1.819, 21.185], [4.016, 4.913, 17.037], [4.136, 9.852, 23.456], [2.305, 5.966, 21.568], [2.228, 4.756, 19.805], [4.172, 7.127, 21.118], [9.388, 10.966, 23.743], [0.64, 9.853, 23.456], [2.387, 5.716, 23.743], [7.636, 4.603, 23.454], [2.272, 0.604, 21.66], [2.291, 7.669, 13.531], [2.85, 3.593, 18.087], [9.364, 8.501, 21.524], [4.147, 10.12, 20.143], [9.386, 1.834, 25.216], [0.635, 7.128, 23.258], [9.338, 6.011, 21.554], [5.454, 9.748, 20.871], [1.835, 6.575, 14.73], [7.792, 8.911, 19.493], [4.957, 6.684, 16.505], [8.798, 10.495, 17.398], [8.36, 8.932, 17.914], [5.632, 2.951, 21.213], [4.439, 9.439, 16.347], [9.402, 2.583, 15.982], [5.861, 2.143, 15.331], [2.023, 0.965, 19.267], [3.16, 1.979, 18.062], [7.994, 3.716, 20.775], [5.895, 1.696, 18.359], [2.412, 9.796, 19.639], [-0.36, 1.21, 13.791], [6.43, 1.7, 16.866], [-0.246, 0.232, 12.595], [1.263, 7.529, 15.996], [2.568, 6.107, 18.071], [5.824, 8.379, 21.329], [9.623, 7.825, 17.672], [2.038, 9.235, 13.457], [2.978, 5.466, 15.308], [2.646, 9.035, 18.148], [6.962, 8.413, 16.981], [0.486, 5.606, 14.172], [5.072, 3.589, 15.601], [0.497, 6.25, 19.513], [7.368, 5.116, 18.109], [7.201, 1.607, 19.172], [9.025, 2.369, 14.413], [5.233, 8.148, 17.256]]}, "run_times": ["melt and quench of 2 cells with the learned potential PET-MAD, 64 runs (177 atoms): 2,160 to 5,797 s each on 4 vCPUs (AMD EPYC, Intel Xeon).", "r²SCAN relaxation, 128 runs (177 atoms): 133 to 955 s each on 16 vCPUs (AMD EPYC, Intel Xeon).", "HSE06 single point, 4 runs (177 atoms): 702 to 1,275 s each on 16 vCPUs (AMD EPYC, Intel Xeon)."]}